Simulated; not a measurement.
{"formula": "Pt6AgSb", "space_group": "Fm-3m", "property": "Mössbauer parameters", "of": {"nucleus": "121Sb"}, "method": {"name": "r²SCAN", "program": "dft", "known_error": "In our tests its isomer shifts missed 16 measured ones by 0.5 mm/s on average, and its quadrupole couplings missed 83 measured ones of various elements, three of them Sb's, by 10% in the median."}, "notes": ["The parameters are for atoms at rest. Velocities are for the γ ray of 37.13 keV.", "The isomer shift is against InSb, from the density at the nucleus by a straight line that is fitted to the measured shifts of 16 sites. In our tests that line put InSb itself at +0.47 mm/s, and not at zero. How well it ranks similar crystals hasn't been tested.", "The values leave out spin–orbit coupling."], "values": {"sites": {"Sb": {"isomer_shift_mm_per_s": 0.35, "quadrupole_coupling_mm_per_s": 0}}}, "structure": {"cell": {"a": 8.011}, "sites": [["Pt", "24d", 0, 0.25, 0.25], ["Ag", "4a", 0, 0, 0], ["Sb", "4b", 0.5, 0.5, 0.5]], "relaxed_in": "r²SCAN", "starting_structure": "a calculated one, made by putting other elements into a structure from the Materials Project or the Crystallography Open Database and relaxing it with the learned potential PET-OMat"}, "ground_state": {"method": "r²SCAN", "program": "dft", "energy_above_hull_meV_per_atom": 32, "magnetic_order": "none"}, "notes_on_the_results": {"notes": ["By Löwdin's projections, Sb's valence shell holds 1.67 s and 2.99 p electrons. These counts move charge from anions to cations, so they compare only between sites with like neighbours, and to about 0.03 electron. In a few test crystals an s electron was worth about −19 mm/s of shift, and a p electron +1."]}, "run_times": {"this_property": ["r²SCAN single point with electric field gradients, 2 runs (8 atoms): 12 s (11×11×11 k-mesh) and 21 s (15×15×15 k-mesh) on 4 vCPUs (AMD EPYC).", "r²SCAN single point (8 atoms, 9×9×9 k-mesh): 9 s on 4 vCPUs (AMD EPYC).", "Together these used 2.8 vCPU-minutes."]}}